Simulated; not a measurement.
{"formula": "PbGa2O5", "space_group": "Cmcm", "property": "relaxed structure and formation energy", "method": {"name": "r²SCAN", "program": "dft", "known_error": "On oxides and halides in our tests, it missed measured formation enthalpies by 0.07 eV per atom and volumes by 1% on average. Its competing phases and elements may have used any of our builds. Put on one zero, their energies agreed within 0.13 meV per atom in nine of ten, but about one magnetic run in fifty ended in another state."}, "notes": ["The values with spin–orbit coupling rest on a further run, with no atom moved. All the others leave it out. In our tests on four compounds of Pb, formation energies lay 0.12 eV per atom below measured enthalpies on average without the coupling, and 0.03 below with it.", "The hull is built from a list of measured and predicted phases of these elements, in the same method. Most of those were relaxed by a learned potential and then loosely by DFT, which in a few left the potential's cell as it was.", "Without spin–orbit coupling, which lowers free atoms of Tl, Pb, Bi and Po, the cohesive energy is too high.", "A label such as O1 counts that element's sites, in the structure's order.", "The formation energy is relative to fcc Pb, α-Ga and O₂ molecules.", "Our list of phases has no other structure of this formula, so none was compared.", "The gap in r²SCAN is typically 20 to 30% too narrow, by our tests."], "structure": {"cell": {"a": 3.731, "b": 10.112, "c": 10.578}, "sites": [["Pb", "4c", 0, 0.1845, 0.25], ["Ga", "8f", 0, 0.136, 0.5536], ["O", "4c", 0, 0.7851, 0.25], ["O", "8f", 0, 0.0432, 0.107], ["O", "8f", 0, 0.3069, 0.0653]], "relaxed_in": "r²SCAN", "before_relaxation": {"source": "a guess, made by putting other elements into a known structure and scaling its cell", "space_group": "Cmcm", "cell": {"a": 3.904, "b": 10.382, "c": 10.223}, "sites": [["Pb", "4c", 0, 0.1822, 0.25], ["Ga", "8f", 0, 0.1394, 0.5646], ["O", "4c", 0, 0.7628, 0.25], ["O", "8f", 0, 0.0471, 0.1114], ["O", "8f", 0, 0.2993, 0.0774]]}}, "values": {"formation_energy_eV_per_atom": -1.574, "energy_above_hull_meV_per_atom": 92, "cohesive_energy_eV_per_atom": 4.41, "band_gap_eV": 1.35, "gap_is_direct": false, "least_direct_gap_eV": 1.53, "density_g_per_cm3": 7.1, "volume_Å3_per_atom": 12.47, "magnetic_order": "none", "formation_energy_with_spin_orbit_eV_per_atom": -1.544, "band_gap_with_spin_orbit_eV": 1.36, "least_direct_gap_with_spin_orbit_eV": 1.55, "dimensions_of_bonding": 3, "is_polar": false, "nearest_neighbours_Å": {"Ga–O": 1.9, "Pb–O": 2.08}, "neighbours": {"Pb": "6 O (2 at 2.08, 2 at 2.12 and 2 at 2.31 Å)", "Ga": "6 O at 1.90 to 2.23 Å", "O1": "2 Pb at 2.12 Å and 2 Ga at 2.23 Å", "O2": "2 Ga at 1.90 and 1.94 Å and 1 Pb at 2.08 Å", "O3": "3 Ga (2 at 1.96 and 1 at 2.14 Å) and 1 Pb at 2.31 Å"}, "shortest_distances_of_other_pairs_Å": {"Ga–Ga": 2.97, "Pb–Ga": 3.25, "Pb–Pb": 3.73}, "lowest_mixture_of_other_formulas": [{"formula": "Ga2O3", "space_group": "C2/m", "share_of_atoms": 0.625, "formation_energy_eV_per_atom": -2.087, "structure_is_from": "the Materials Project"}, {"formula": "PbO2", "space_group": "P4_2/mnm", "share_of_atoms": 0.375, "formation_energy_eV_per_atom": -0.964, "structure_is_from": "the Materials Project"}], "energy_above_that_mixture_meV_per_atom": 92}, "notes_on_the_results": {"notes": ["DFT reaches this structure both by itself and after a learned potential has taken the relaxation's first steps. No distortion of lower symmetry was looked for, except any that an order of spins or orbitals brings, so the crystal may be unstable against one.", "Through its 6 O, Pb shares edges with 6 Ga, and corners with 2 Pb (Pb–O–Pb 123°) and 2 Ga. Through its 6 O, Ga shares edges with 3 Pb and 3 Ga, and corners with 1 Pb and 3 Ga (Ga–O–Ga 138 to 145°).", "No moments survive from a start with parallel spins.", "The band gap is indirect, from the zone-boundary point k = (0, 1, 0) to Γ. The least direct gap lies at Γ. Here k is in the reciprocal axes of the conventional cell."]}, "run_times": {"relaxation_and_ground_state": ["The learned potential PET-MAD, first guess at the structure, which DFT may not use (16 atoms): 15 s on 4 vCPUs (AMD EPYC).", "r²SCAN single point, 4 runs (16 atoms): from 14 s (40 k-points) to 40 s (192 k-points) on 4 vCPUs (Intel Xeon), summing to 99 s.", "r²SCAN relaxation, 2 runs (16 atoms): 18 s (48 k-points, 6 steps) and 19 s (30 k-points, 8 steps) on 4 vCPUs (Intel Xeon).", "r²SCAN single point with band energies (16 atoms, 48 k-points, bands at 82 k-points): 7 s on 16 vCPUs (Intel Xeon).", "r²SCAN single point with band energies (16 atoms, 48 k-points, bands at 25 k-points): 22 s on 4 vCPUs (Intel Xeon).", "r²SCAN+SOC single point with band energies (16 atoms, 40 k-points, bands at 12 k-points): 10 s on 16 vCPUs (Intel Xeon).", "Together these used 16 vCPU-minutes."]}}